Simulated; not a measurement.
{"formula": "ErMo2SbO9", "space_group": "C2/c", "property": "refractive index and optical absorption", "method": {"name": "r²SCAN by independent particles, moved to HSE06's gap, without excitons, local fields, phonons or spin–orbit coupling", "program": "our DFT code", "known_error": "We have no test with 4f electrons held in the core, and in our tests on 54 other crystals with direct gaps over 1.2 eV, it missed the refractive index measured below the gap by 3% on average."}, "notes": ["If p, d or f levels of Sb form a band edge, spin–orbit coupling mixes them, which can brighten a weak or forbidden transition, though not one that parity forbids, and can shrink the spread between polarisations. The 4f electrons of Er are held in the core, so every transition from or to them is missing, and the real crystal can absorb light below these onsets.", "The onsets share the error of HSE06's gap. In our tests on 35 oxides of early transition metals to which it gave over 4 eV, HSE06's gap was always wider than the measured one, mostly an edge of absorption, by 1.0 eV on average.", "Coordinates of k are in the reciprocal axes of the conventional cell.", "The remaining notes are on the crystal's structure and ground state.", "Er is calculated as trivalent, with its 4f electrons held in the core, so their moment and levels are left out. Its PAW file is pslibrary's, regenerated with an added f projector that was set by agreement with VASP.", "The gap in r²SCAN is usually too narrow, but the 4f levels that are left out, above all Pr's and Tb's, can really lie inside a wide gap, and make the real one narrower still.", "The ground state's values with spin–orbit coupling are our DFT code's without it, plus the changes that VASP finds in r²SCAN, since our DFT code can't add it with our PAW files that hold 4f electrons in the core."], "structure": {"cell": {"a": 12.85, "b": 14.012, "c": 10.65, "beta": 123.96}, "sites": [["Er", "4e", 0, 0.1262, 0.25], ["Er", "4e", 0, 0.6705, 0.25], ["Mo", "8f", 0.1529, 0.1069, 0.0263], ["Mo", "8f", 0.246, 0.1883, 0.695], ["Sb", "8f", 0.1353, 0.4812, 0.5337], ["O", "8f", 0.0183, 0.4411, 0.6017], ["O", "8f", 0.0812, 0.0137, 0.8983], ["O", "8f", 0.0824, 0.215, 0.9321], ["O", "8f", 0.116, 0.2629, 0.2705], ["O", "8f", 0.1321, 0.0886, 0.1751], ["O", "8f", 0.1399, 0.1658, 0.5021], ["O", "8f", 0.1781, 0.2701, 0.7541], ["O", "8f", 0.1867, 0.4085, 0.922], ["O", "8f", 0.2153, 0.4239, 0.2027]], "relaxed_in": "r²SCAN", "starting_structure": "a calculated one from the Materials Project"}, "values": {"refractive_index_at_long_wavelengths": 2.05, "electronic_permittivity": 4.21, "refractive_index_at_589_nm": 2.11, "refractive_index_at_589_nm_by_polarisation": {"at 60° from c": 2.1, "along b": 2.11, "at 26° from a": 2.14}, "birefringence_at_long_wavelengths": 0.037, "birefringence_at_589_nm": 0.043, "abbe_number": 24, "onset_of_direct_absorption_at_1_per_μm_eV": 4.33, "onset_above_band_gap_eV": 0.12, "onset_of_direct_absorption_at_10_per_μm_eV": 4.55, "direct_absorption_at_589_nm_per_μm": 0, "efficiency_of_an_ideal_solar_cell_0.5_μm_thick_by_direct_absorption_percent": 0.0}, "ground_state": {"method": "r²SCAN", "program": "our DFT code", "energy_above_hull_meV_per_atom": 0, "magnetic_order_without_4f_moments": "none"}, "notes_on_the_results": {"notes": ["Every transition is moved up by 0.78 eV, which makes the least direct gap 4.25 eV, as in HSE06. The band gap in HSE06 is 4.21 eV, and without phonons nothing is absorbed between the two.", "The transition across r²SCAN's least direct gap, at a point near k = (0.34, 0, 0.09), is forbidden or nearly so: its Kane energy 2|p|²/m is under 0.01 eV. The first transition at that point whose mean Kane energy is 1 eV or more lies 1.12 eV higher.", "Some polarisation reaches 1 per μm at 4.30 eV, and at 4.43 eV all of them do, a spread of 0.13 eV. The first polarisation lies along b and the last nearly perpendicular to the ab plane, 90° apart.", "Up to 11 eV, the mean ε₂, smoothed by 0.1 eV, has peaks of 5.8 at 5.8 eV and 5.0 at 8.0 eV."]}, "run_times": {"this_property": ["Our DFT code, HSE06 single point with band energies (52 atoms, 2×2×2 k-mesh, bands at 2 k-points): 5.3 min on 32 vCPUs (AMD EPYC).", "Our DFT code, r²SCAN single point with independent-particle optics (52 atoms, 3×3×3 k-mesh, 441 bands, k·p interpolation between the k-points): 98 s on 16 vCPUs (AMD EPYC).", "Our DFT code, r²SCAN single point with independent-particle optics (52 atoms, 3×3×3 k-mesh, 1 k-point for the optics, 144 empty bands): 49 s on 16 vCPUs (AMD EPYC).", "Together these used 3.5 vCPU-hours."]}}